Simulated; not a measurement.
{"formula": "LaMgCu2Ga2", "space_group": "P-3m1", "property": "plasma frequency and Fermi velocity", "method": {"name": "r²SCAN", "program": "The DFT code and BoltzTraP2 26.3.1", "known_error": "In our tests on 28 metals, its plasma frequencies missed the measured ones by 13% in the median and were mostly too high, most of all in the magnets Fe and FeSn, at 1.7 and 2.6 times the measured."}, "notes": ["BoltzTraP2 interpolated the bands from 604 irreducible k-points. The sums over the Fermi surface are at 300 K, without spin–orbit coupling. The plasma frequency is Drude's, unscreened. All electrons are taken to have one mean free path λ, which isn't calculated. Correlations that make electrons heavier are left out."], "values": {"plasma_frequency_eV": 4.72, "rms_fermi_velocity_1e5_m_per_s": 5.38, "resistivity_times_mean_free_path_1e-16_ohm_m2": 12.7, "lowest_plasma_frequency_eV": 3.64, "highest_plasma_frequency_eV": 5.18, "resistivity_times_mean_free_path_along_best_axis_1e-16_ohm_m2": 11.1, "resistivity_times_mean_free_path_along_worst_axis_1e-16_ohm_m2": 18.3}, "structure": {"cell": {"a": 4.264, "c": 7.179}, "sites": [["La", "1a", 0, 0, 0], ["Mg", "1b", 0, 0, 0.5], ["Cu", "2d", "1/3", "2/3", 0.3266], ["Ga", "2d", "1/3", "2/3", 0.7068]], "relaxed_in": "r²SCAN", "starting_structure": "a calculated one from the Alexandria database"}, "ground_state": {"method": "r²SCAN", "program": "dft", "energy_above_hull_meV_per_atom": 53, "magnetic_order": "none"}, "notes_on_the_results": {"notes": ["The plasma frequency is 5.18 eV in the ab plane and 3.64 along c, with a root mean square of 4.72. On their own k-mesh, these sums have 0.56 states per eV and atom at the Fermi level.", "The resistivity times λ is 11.1 × 10⁻¹⁶ Ω m² in the ab plane and 18.3 along c, with a harmonic mean of 12.7."]}, "run_times": {"this_property": ["r²SCAN single point with band energies, 2 runs (6 atoms, 450 k-points): 12 s (bands at 94 k-points) and 17 s (bands at 214 k-points) on 4 vCPUs (AMD EPYC).", "r²SCAN single point with band energies, 3 runs (6 atoms, 450 k-points): from 8 s to 12 s (both of those: bands at 320 k-points) on 16 vCPUs (AMD EPYC), summing to 30 s.", "BoltzTraP2, band interpolation and Boltzmann transport, 3 runs (6 atoms, 5 bands): from 6 s (94 irreducible k-points) to 7 s (604 irreducible k-points) on 4 vCPUs (AMD EPYC), summing to 20 s.", "Together these used 11 vCPU-minutes."]}}